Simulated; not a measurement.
{"formula": "CaMnCoGe2", "space_group": "I-4m2", "property": "magnetic ground state among collinear orders", "method": {"name": "r²SCAN", "program": "dft", "known_error": "On metals of V to Ni other than oxides and halides in our tests, it told rightly whether a magnet has a net moment or is an antiferromagnet in 82 of 96, made strong magnets' net moments 14% too large on average, and gave moments to 13 of 22 that have no magnetic order. Its competing phases and elements may have used any of our builds. Put on one zero, their energies agreed within 0.13 meV per atom in nine of ten, but about one magnetic run in fifty ended in another state."}, "notes": ["The moments are spins alone, and a site's is that within a sphere whose radius is about 0.4 of its atom's shortest bond.", "The polarisation is averaged over about 0.1 eV.", "Moments that are too large can reverse the polarisation's sign, as they do in iron.", "r²SCAN puts the magnetic metals Cr, Fe and Co too low in energy beside many of their compounds, so one that has been made can seem unstable, most of all where that element is among its competing phases.", "In our tests r²SCAN made most magnetic metals' net moments too large, a few by over half. A weak moment can be several times too large, and even a large one may not be real."], "caution": "Some of these results are doubtful; see the notes after them.", "structure": {"cell": {"a": 4.064, "c": 10.492}, "sites": [["Ca", "2a", 0, 0, 0], ["Mn", "2c", 0, 0.5, 0.25], ["Co", "2d", 0, 0.5, 0.75], ["Ge", "4e", 0, 0, 0.376]], "relaxed_in": "r²SCAN", "starting_structure": "a calculated one from the Alexandria database"}, "values": {"magnetic_order": "ferrimagnetic", "kind_of_order_is_decided_in_this_method": true, "net_moment_μB_per_formula_unit": 2.3, "magnetisation_T": 0.31, "site_moments_μB": {"Mn": 3.36, "Co": -1.15, "Ge": -0.06}, "spin_polarisation_at_fermi_level_percent": 8, "list_of_orders": [{"order": "parallel spins on Mn with Co opposed", "energy_meV_per_magnetic_atom": 0}, {"order": "spins opposed in all of the Co–Mn pairs at 2.87 Å, none of the Mn–Mn pairs at 4.06 Å and none of the Co–Mn pairs at 5.25 Å", "energy_meV_per_magnetic_atom": 12.6}, {"order": "spins opposed in half of the Co–Mn pairs at 2.87 Å, half of the Mn–Mn pairs at 4.06 Å and half of the Co–Mn pairs at 5.25 Å", "energy_meV_per_magnetic_atom": 64}]}, "ground_state": {"method": "r²SCAN", "program": "dft", "energy_above_hull_meV_per_atom": 48}, "notes_on_the_results": {"notes": ["By their coarse meshes of k-points, the list's energies can be several meV off.", "Spins are opposed in all of the Co–Mn pairs at 2.87 Å and in none of the Co–Co pairs at 4.06 Å.", "This is the lowest state found from ten collinear starts. The list's distances and energies, per Mn or Co atom, are from rougher runs with fewer k-points, on the structure relaxed from parallel spins. With the two compared states relaxed and with the full k-points, the best other state whose large spins aren't parallel lies 9.1 meV per Mn or Co atom higher. The list leaves out further states, from +64 up."]}}